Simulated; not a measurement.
{"formula": "Be2Ge2AsP3", "space_group": "C2", "property": "band gap under pressure", "method": {"name": "r²SCAN, from cells of slightly less and more volume with the shape and atoms relaxed, at 0 K", "program": "dft", "known_error": "In our tests of r²SCAN on nine mostly stiff crystals without moments, the gap's dE/d ln V was on average 1.0 eV from the measured one and its dE/dP 7 meV per GPa, though a soft crystal's error per GPa can be many times that."}, "values": {"gap_slope_with_pressure_meV_per_GPa": -20.1, "gap_slope_with_log_volume_eV": 1.75, "least_direct_gap_slope_with_log_volume_eV": 2.2, "hydrostatic_bulk_modulus_GPa": 87.2}, "structure": {"cell": {"a": 11.728, "b": 5.24, "c": 5.245, "beta": 116.52}, "sites": [["Be", "4c", 0.1283, 0, 0.87], ["Ge", "4c", 0.1265, 0.5129, 0.3815], ["As", "2a", 0, 0.2268, 0], ["P", "2b", 0, 0.7833, 0.5], ["P", "4c", 0.25, 0.2571, 0.7737]], "relaxed_in": "r²SCAN", "starting_structure": "a calculated one from the Open Quantum Materials Database"}, "ground_state": {"method": "r²SCAN", "program": "dft", "energy_above_hull_meV_per_atom": 4, "band_gap_eV": 1.04, "magnetic_order": "none"}, "notes_on_the_results": {"notes": ["With 2% less and more volume (steps of 0.02 in ln V), and the shape and atoms relaxed, the pressure changes by +1.82 and −1.67 GPa, which is a bulk modulus of 87.2 GPa. Each 1% of volume changes a by 0.33%, b by 0.33% and c by 0.34%, and the angles too.", "The r²SCAN gap changes by −36 meV when squeezed and by +34 meV when stretched, so dE/d ln V is 1.75 eV and dE/dP is −20.1 meV per GPa.", "The least direct gap changes by −46 meV when squeezed and by +43 meV when stretched, so its dE/d ln V is 2.20 eV and its dE/dP is −25.3 meV per GPa.", "The remaining notes are on the crystal's structure and ground state.", "At its size, the gap in r²SCAN is typically 20 to 40% too narrow, by our tests, and can be under half the real one."]}, "run_times": {"this_property": ["r²SCAN relaxation in a fixed cell, 7 runs (8 atoms, 245 k-points): from 5 s (1 step) to 22 s (2 steps) on 16 vCPUs, summing to 98 s.", "r²SCAN single point with band energies, 3 runs (8 atoms, bands at 45 k-points): from 7 s (72 k-points) to 7 s (60 k-points) on 4 vCPUs (AMD EPYC), summing to 21 s.", "Together these used 28 vCPU-minutes."]}}